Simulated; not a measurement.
{"formula": "Ba2Mg3H10", "space_group": "C2/m", "property": "Seebeck coefficient against doping and temperature", "of": {"carriers": "holes"}, "method": {"name": "Boltzmann equation at a constant relaxation time, on HSE06's bands with spin–orbit coupling, as our own script fitted them to its levels and r²SCAN's", "program": "The DFT code and BoltzTraP2 26.3.1", "known_error": "In our only tests with gaps over 1 eV in r²SCAN, on three oxides and TiCoSb, whose gaps reach 2.2 eV, it fell short of all 14 measured coefficients, typically by a third. Our checks add no k-points between the lines that a note describes, so a value can occasionally be off by several times what they show, above all where many bands cross near an edge, as in a supercell."}, "notes": ["Each mass is that of one parabolic band with as many holes and the same conductivity or Seebeck coefficient.", "The values without an axis are for grains of all orientations side by side. In so low a symmetry the axes are the conductivity's principal ones, which are found anew at each doping and temperature.", "While one sign of carrier conducts, the coefficient depends on how the relaxation time changes with energy, and not on its length. The second set of values has scattering in proportion to the density of states, which in doped crystals missed measurements by more, nearly always falling short, and sometimes had the wrong sign.", "The highest power factor is sought among the dopings of 10¹⁷ to 10²¹ per cm³ that give the coefficient the carriers' own sign, and leave the Fermi level within 0.5 eV of the gap.", "Doping only moves the Fermi level in the static crystal's bands, which is crude at 10²¹ per cm³. Phonon drag and polarons are left out, and whether the crystal can be so doped or so heated isn't calculated.", "The remaining notes are on the crystal's structure and ground state.", "The gap in r²SCAN is typically 20 to 30% too narrow, by our tests."], "values": {"net_doping_per_cm3": [1e+18, 1e+19, 1e+20, 1e+21], "seebeck_coefficient_microvolt_per_K": {"300 K": [657, 459, 263, 88], "600 K": [726, 527, 330, 136], "900 K": [756, 558, 360, 160]}, "seebeck_coefficient_with_scattering_by_density_of_states_microvolt_per_K": {"300 K": [616, 419, 231, 84], "600 K": [713, 515, 319, 137], "900 K": [752, 554, 356, 161]}, "seebeck_coefficient_by_axis_microvolt_per_K": {"best conducting": {"300 K": [679, 481, 284, 98], "600 K": [738, 539, 340, 140], "900 K": [760, 561, 362, 158]}, "second": {"300 K": [628, 429, 233, 61], "600 K": [700, 502, 305, 124], "900 K": [746, 548, 350, 162]}, "third": {"300 K": [638, 440, 248, 86], "600 K": [723, 525, 328, 143], "900 K": [766, 567, 370, 176]}}, "conductivity_over_relaxation_time_1e18_per_ohm_m_s": {"300 K": [0.015, 0.15, 1.5, 14], "600 K": [0.014, 0.14, 1.4, 13], "900 K": [0.013, 0.13, 1.3, 12]}, "conductivity_over_relaxation_time_by_axis_1e18_per_ohm_m_s": {"best conducting": {"300 K": [0.026, 0.26, 2.6, 28], "600 K": [0.027, 0.27, 2.7, 27], "900 K": [0.026, 0.26, 2.6, 25]}, "second": {"300 K": [0.017, 0.17, 1.6, 10], "600 K": [0.012, 0.12, 1.2, 9.7], "900 K": [0.011, 0.1, 1.0, 9.3]}, "third": {"300 K": [0.0034, 0.034, 0.32, 2.5], "600 K": [0.0028, 0.028, 0.28, 2.6], "900 K": [0.0027, 0.026, 0.26, 2.6]}}, "fermi_level_below_the_valence_band_top_eV": {"300 K": [-0.13, -0.07, -0.01, 0.09], "600 K": [-0.32, -0.2, -0.08, 0.08], "900 K": [-0.52, -0.34, -0.16, 0.05]}, "conductivity_mass_in_electron_masses": {"300 K": [1.8, 1.8, 1.8, 2.1], "600 K": [2.0, 2.0, 2.0, 2.2], "900 K": [2.2, 2.2, 2.2, 2.3]}, "seebeck_mass_in_electron_masses": {"300 K": [3.5, 3.5, 3.5, 3.1], "600 K": [3.0, 3.0, 3.0, 2.7], "900 K": [2.6, 2.6, 2.5, 2.2]}, "highest_power_factor_over_relaxation_time_1e10_W_per_m_K2_s": {"300 K": 13, "600 K": 25, "900 K": 32}, "doping_at_that_power_factor_per_cm3": {"300 K": 3e+20, "600 K": 6e+20, "900 K": 8e+20}, "seebeck_coefficient_at_that_power_factor_microvolt_per_K": {"300 K": 164, "600 K": 174, "900 K": 184}, "gap_of_these_bands_eV": 4.03}, "structure": {"cell": {"a": 17.936, "b": 5.835, "c": 7.836, "beta": 111.92}, "sites": [["Ba", "4i", 0.1149, 0, 0.7238], ["Ba", "4i", 0.215, 0, 0.3064], ["Mg", "4g", 0, 0.2457, 0], ["Mg", "4i", 0.3266, 0, 0.988], ["Mg", "4i", 0.4268, 0, 0.5547], ["H", "4e", 0.25, 0.25, 0], ["H", "4h", 0, 0.2811, 0.5], ["H", "4i", 0.0226, 0, 0.1804], ["H", "4i", 0.2671, 0, 0.7265], ["H", "4i", 0.3651, 0, 0.2552], ["H", "4i", 0.4771, 0, 0.8231], ["H", "8j", 0.1097, 0.2405, 0.0177], ["H", "8j", 0.1502, 0.2639, 0.4847]], "relaxed_in": "r²SCAN", "starting_structure": "a calculated one from the Materials Project"}, "ground_state": {"method": "r²SCAN", "program": "dft", "energy_above_hull_meV_per_atom": 0, "magnetic_order": "none"}, "notes_on_the_results": {"notes": ["The bands are r²SCAN's, corrected by a fit to HSE06's own levels at 36 k-points. Near the edges the fit misses a point that is left out of it by about 4 meV, on average.", "The bands have a gap of 4.03 eV, against a gap of 3.61 eV in r²SCAN with spin–orbit coupling.", "Within 0.3 eV of their top, the valence bands have maxima at a point near k = (0.99, 0.32, 0) (2 valleys). Here k is in the reciprocal axes of the conventional cell. Valleys with a barrier of under 15 meV between them count as one. Where two bands cross, the interpolation can make the crossing look like a valley.", "The sums count the calculated bands' states within 1.2 eV of the band edges, with BoltzTraP2's limit on the Fermi function's argument (fd._FD_XMAX) set to 60. For the second set, our script finds the mean squared velocity at each energy in bins of 0.005 meV, on up to eight randomly shifted k-meshes.", "BoltzTraP2 interpolated the bands from 775 k-points that symmetry leaves distinct, and misses further points near the edges by about 1 meV. The crystal's lattice planes lie up to 8.3 Å apart, so each k-point near a band edge was put on a line of 16 across the zone, at right angles to those planes. As a check, the sums were repeated with lines of half as many, and with a Fourier series that is smoother from one line to the next, each time with other random shifts. That changes the given tables of Seebeck coefficients and conductivities by 1% or less, with a coefficient's size taken as at least 86 μV/K and at most 500."]}, "run_times": {"this_property": ["r²SCAN+SOC single point with band energies, 7 runs (30 atoms, 24 k-points): from 9 s (bands at 4 k-points) to 61 s (bands at 112 k-points) on 16 vCPUs (AMD EPYC), summing to 3.5 min.", "Gaussian-process model of a hybrid's correction to the bands, 3 runs: 1 to 2 s each on 4 vCPUs (Intel Xeon), summing to 5 s.", "HSE06+SOC single point with band energies, 2 runs (30 atoms, 9 k-points, light settings): 1.9 min (bands at 14 k-points) and 2.6 min (bands at 18 k-points) on 16 vCPUs (AMD EPYC).", "r²SCAN+SOC single point with band energies, 5 runs (30 atoms, 24 k-points): from 62 s to 1.8 min (both of those: bands at 96 k-points) on 16 vCPUs (Intel Xeon), summing to 7.6 min.", "BoltzTraP2, band interpolation and Boltzmann transport, 3 runs (30 atoms, 13 bands): from 10 s (775 irreducible k-points) to 18 s (521 irreducible k-points) on 4 vCPUs (AMD EPYC), summing to 40 s.", "BoltzTraP2, band interpolation and search for valleys (30 atoms, 13 bands, 303 irreducible k-points): 2 s on 4 vCPUs (AMD EPYC).", "Together these used 4.2 vCPU-hours."]}}